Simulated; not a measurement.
{"formula": "PtSe2", "space_group": "R-3m", "property": "shifts of the vibrations at Γ with pressure", "method": {"name": "harmonic modes at Γ, from force constants by displacements in r²SCAN+rVV10, in cells with 2% less and more volume, with the shape and atoms relaxed", "program": "The DFT code, with our own scripts for the modes and their slopes", "known_error": "In our tests on 14 insulators without moments, half of 62 measured slopes, all under 10 cm⁻¹ per GPa, were met within 0.4, and nine in ten within 1.1."}, "notes": ["A Grüneisen parameter is −d ln ν/d ln V, and a slope is that times the frequency over the bulk modulus, both at zero pressure and 0 K.", "Polar modes are taken at their transverse frequencies.", "In our tests, two codes' Grüneisen parameters differed by up to 0.15 for lines above 170 cm⁻¹, and mostly by up to 0.4 for those from 90 to 150, and none under 90 was compared.", "The values leave out spin–orbit coupling."], "caution": "The crystal's structure or ground state is in some doubt; see the notes after the results.", "structure": {"cell": {"a": 3.692, "c": 17.276}, "sites": [["Pt", "3a", 0, 0, 0], ["Se", "6c", 0, 0, 0.2568]], "relaxed_in": "r²SCAN+rVV10", "starting_structure": "a calculated one from the Open Quantum Materials Database"}, "values": {"highest_mode_slope_cm-1_per_GPa": 0.9, "highest_mode_gruneisen_parameter": 0.12, "least_gruneisen_parameter_of_modes_from_50_cm-1": 0.12, "modes": [{"frequency_cm-1": 178, "symmetry": "Eg", "allowed_in": "Raman", "gruneisen_parameter": 0.19, "slope_cm-1_per_GPa": 1.1, "kinetic_energy_and_motion": "Se 100%"}, {"frequency_cm-1": 210, "symmetry": "A1g", "allowed_in": "Raman", "gruneisen_parameter": 0.44, "slope_cm-1_per_GPa": 2.9, "kinetic_energy_and_motion": "Se 100%"}, {"frequency_cm-1": 222, "symmetry": "Eu", "allowed_in": "infrared", "gruneisen_parameter": 0.26, "slope_cm-1_per_GPa": 1.8, "kinetic_energy_and_motion": "Se 55%, Pt 45%; stretches Pt–Se"}, {"frequency_cm-1": 231, "symmetry": "A2u", "allowed_in": "infrared", "gruneisen_parameter": 0.12, "slope_cm-1_per_GPa": 0.9, "kinetic_energy_and_motion": "Se 55%, Pt 45%"}], "bulk_modulus_GPa": 32, "percent_change_of_axes_for_1_percent_of_volume": {"a": 0.09, "c": 0.82}}, "ground_state": {"method": "r²SCAN+rVV10", "program": "dft", "energy_above_hull_meV_per_atom": 10, "magnetic_order": "none"}, "notes_on_the_results": {"notes": ["A separate calculation of its harmonic spectrum, by frozen waves, found no imaginary mode at its own wavevectors.", "The remaining notes are on the crystal's structure and ground state.", "The crystal lies 10 meV per atom above another structure of this formula, a measured one (COD 1539198) in space group P-3m1.", "In r²SCAN+rVV10, a gap as narrow as this crystal's is often half the real one, or less."]}, "run_times": {"this_property": ["r²SCAN+rVV10 relaxation in a fixed cell, 5 runs (3 atoms, 675 k-points): from 6 s (1 step) to 12 s (3 steps) on 4 vCPUs (AMD EPYC), summing to 39 s.", "r²SCAN+rVV10 finite-difference Γ-point phonons with their ground state, 3 runs (3 atoms, 338 k-points): 9 to 19 s each on 16 vCPUs (Intel Xeon), summing to 42 s.", "Together these used 14 vCPU-minutes."]}}